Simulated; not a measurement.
{"formula": "BeTe", "space_group": "P-3m1", "property": "Bader charges", "method": {"name": "r²SCAN+rVV10, with Bader's analysis of the density", "program": "our DFT code", "known_error": "In our tests on over 100 crystals, our DFT code's and VASP's mean charges of an element differed by 0.01 e in the median, and by about 0.3 e at most, in perchlorates, where our DFT code's match a calculation with all the electrons."}, "notes": ["A Bader charge is not an oxidation state: in a salt it's usually smaller, and in an alloy it also counts how the atoms share the space.", "Our own script averages the atoms' charges, and gives any maximum of the density on a bond between two like atoms of a non-metal or metalloid to those atoms.", "The values leave out spin–orbit coupling.", "The remaining notes are on the crystal's structure and ground state.", "The gap in r²SCAN+rVV10 is typically 20 to 30% too narrow, by our tests.", "With spin–orbit coupling a gap in r²SCAN+rVV10 is usually too narrow, so it needn't be nearer the real one than the gap without."], "structure": {"cell": {"a": 3.949, "c": 6.984}, "sites": [["Be", "2d", "1/3", "2/3", 0.1154], ["Te", "2d", "1/3", "2/3", 0.7552]], "relaxed_in": "r²SCAN+rVV10", "starting_structure": "a calculated one from the Alexandria database"}, "values": {"mean_charges_e": {"Be": 1.56, "Te": -1.56}, "mean_basin_volumes_Å3": {"Be": 2.9, "Te": 44.2}}, "ground_state": {"method": "r²SCAN+rVV10", "program": "our DFT code", "energy_above_hull_meV_per_atom": 108, "magnetic_order": "none"}, "notes_on_the_results": {"notes": ["The remaining notes are on the crystal's structure and ground state.", "The crystal lies 108 meV per atom above another structure of this formula, one from the Materials Project in space group F-43m."]}, "run_times": {"this_property": ["Our DFT code, r²SCAN+rVV10 single point with Bader charges (4 atoms, 450 k-points): 10 s on 4 vCPUs (AMD EPYC)."]}}